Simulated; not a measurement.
{"formula": "Na3MoO4Cl", "space_group": "P4/nmm", "property": "the gap, split-off energies, and Rashba and valley splittings of an insulator", "method": {"name": "a study of the band edges with spin–orbit coupling, starting from the crystal as relaxed in r²SCAN", "program": "dft", "settings": {"functional": "r2SCAN"}, "run_in": "r²SCAN with spin–orbit coupling", "as_run": ["The DFT code calculated the crystal again in r²SCAN with spin–orbit coupling, self-consistently and with no atom moved."], "in_general": "The DFT code finds the band edges self-consistently with spin–orbit coupling, on the ground state's structure. A Rashba or other linear coefficient is half the slope at which the spins' branches part, from where time reversal joins them. In r²SCAN, split-off energies lie typically 5% under the measurements in Carrier and Wei (arXiv:cond-mat/0403409). One giant Rashba splitting matches Sakano's photoemission (arXiv:1205.3005). The gaps are too narrow. The DFT code gives the levels and spins. Our own scripts take their differences and slopes, and take the crystal field out of a split-off energy by Hopfield's model."}, "notes": ["The DFT code calculated the crystal again in r²SCAN with spin–orbit coupling, self-consistently and with no atom moved.", "The crystal has an inversion, which with time reversal keeps every level twofold, so no band's spins are split."], "values": {"band_gap_with_spin–orbit_coupling_in_r²SCAN_in_eV": 4.79, "split-off_energy_of_the_valence_edge_in_r²SCAN_in_eV": null, "spin_splitting_at_the_valence_edge_in_r²SCAN_in_meV": 0, "linear_coefficient_of_the_valence_edge's_spin_splitting_in_r²SCAN_in_eV_Å": 0, "share_of_Rashba's_pattern_in_the_valence_edge's_spins_in_r²SCAN_in_%": 0, "share_of_the_valence_edge's_spins_on_one_axis_in_r²SCAN_in_%": null, "overall_share_of_the_valence_edge's_spins_on_one_axis_in_r²SCAN_in_%": null, "split-off_energy_of_the_conduction_edge_in_r²SCAN_in_eV": null, "spin_splitting_at_the_conduction_edge_in_r²SCAN_in_meV": 0, "linear_coefficient_of_the_conduction_edge's_spin_splitting_in_r²SCAN_in_eV_Å": 0, "share_of_Rashba's_pattern_in_the_conduction_edge's_spins_in_r²SCAN_in_%": 0, "share_of_the_conduction_edge's_spins_on_one_axis_in_r²SCAN_in_%": null, "overall_share_of_the_conduction_edge's_spins_on_one_axis_in_r²SCAN_in_%": null, "valley_splitting_of_the_valence_edge_in_r²SCAN_in_meV": 0}, "structure": {"origin_choice": 2, "cell": {"a": 7.456, "c": 5.304}, "sites": [["Na", "2c", 0.25, 0.25, 0.3566], ["Na", "4d", 0, 0, 0], ["Mo", "2b", 0.75, 0.25, 0.5], ["O", "8i", 0.25, 0.5602, 0.299], ["Cl", "2c", 0.25, 0.25, 0.8415]], "relaxed_in": "r²SCAN", "starting_structure": "a measured one from the Crystallography Open Database"}, "notes_on_the_results": {"notes": ["Band gap with the coupling: 4.79 eV, indirect, from Z to Γ, against 4.80 eV without it. At the conduction edge's k-point the direct gap is only 33 meV wider.", "Without the coupling, neither edge is a threefold level that lies clear of the other bands, so no split-off energy is given."]}, "run_times": {"this_calculation": ["r²SCAN+SOC single point with band energies (18 atoms, 45 k-points, with a search for the band edges over many further k-points): 14 s on 16 vCPUs (Intel Xeon)."]}}